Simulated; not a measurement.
{"material": "amorphous SiO₂/largely crystalline HfO₂ with an oxide layer of 75% Ga and 25% C", "family": "dipole layers between amorphous silica and largely crystalline hafnia", "design": {"dopant": "C", "codopant": "Ga", "share": 75}, "added_cations_1e14_per_cm2": {"C": 1.81, "Ga": 5.44}, "method": "Learned potentials made this structure. NEP89 quenched the two films, and PET-MAD relaxed them, and then, with every mass set to 25 u, melted the middle of the stack at 5000 K, held it at 3200 K for 4.5 ps, cooled it to 1400 K in 9 ps and then to 100 K, and relaxed it. r²SCAN at 500 eV (PAW, Γ point, dipole correction) then relaxed it for up to 12 steps, towards 0.12 eV/Å. Atoms tagged 0 stayed where the potentials put them, and those tagged 2 moved as one body. The undoped stacks' and crystalline oxides' values were calculated beforehand in the DFT code, with the same PAW files. A threshold shift is the vacuum step of a blank, which is the same stack with a layer of HfO₂, less this stack's. In trials with C alone, no chain of bonds joined the silica to the hafnia in 12 of 16 cells. The shift of such a cell is that of two separate faces with the oxide between them, and not of a bonded gate stack. About half of the carbon was free CO₂.", "check_against_measurements": "This method missed its check: for six elements, differences between mean shifts were 0.32 V off, where 0.25 was allowed and predicting no change gives 0.44. That supports a large change's direction, and not its size. The other quantities are unchecked. No measured shift was compared for C. No measured shift was compared for Ga.", "limits": "There is no silicon channel, gate metal or fixed charge, and the layer was put at the interface by hand. The potentials have no explicit long-range electrostatics. PET-MAD's energies favour large dipoles more than r²SCAN's do, so it probably exaggerates differences between layers. The slab's free faces can set its gap. The melt's height is fixed by an assumed volume for each oxide, which the added thickness mostly repeats.", "note": "This is one small glass. Its step scatters from glass to glass by 0.6 to 1.2 V, depending on the layer, so only the mean of many is a prediction. A state's shares are as the DFT code divides it among the atoms, and another division would give other shares.", "zero_of_the_shifts": "The blank only adds HfO₂ to HfO₂, which should shift nothing, yet its vacuum step lies 0.26 ± 0.05 V from that of the stack with no layer, for an unknown cause. So the zero of these shifts is unsure by about that much, and those from the blank were mostly more negative than the measured ones.", "threshold_shift_of_all_cells_V": {"mean": 0.051, "standard_error": 0.082, "cells": 126, "mean_from_the_stack_with_no_layer": 0.314}, "r2SCAN": {"vacuum_step_hafnia_less_silica_eV": -0.835, "slab_gap_eV": 3.269, "highest_filled_state_shares": {"O": 0.94, "Si": 0.0, "Hf": 0.06, "C": 0.0, "Ga": 0.0}, "lowest_empty_state_shares": {"O": 0.54, "Si": 0.02, "Hf": 0.24, "C": 0.0, "Ga": 0.2}, "threshold_shift_V": -1.022, "largest_force_left_eV_per_angstrom": 0.109, "dopants": {"C": {"effective_coordination_number": 2.77, "oxygen_bond_angstrom": 1.274, "share_of_its_oxygens_on_Si": 0.5, "share_of_its_oxygens_on_Hf": 0.17}, "Ga": {"effective_coordination_number": 4.18, "oxygen_bond_angstrom": 1.885, "share_of_its_oxygens_on_Si": 0.18, "share_of_its_oxygens_on_Hf": 0.86}}, "Si_O_Si_bridges": 44, "oxygens_on_one_Si": 8, "O_O_bonds": 0}, "structure_from_the_learned_potentials": {"cell_angstrom": [10.5, 10.5, 29.0], "elements": "O O Si O Si O O O O O Si Si O O O O O O O Si O O Si O O O O O Si O O O O Si O Si O Si O O Si O O O Si O O O Si O Si Si Si Si Si O O O O O O O O O Si Si Si Si O Si O Si Hf O O O Hf Hf O O O O O O Hf Hf O O O O O O O O O O O O O O O Hf Hf O O Hf Hf O O Hf Hf O O O Hf O O Hf Hf Hf O Hf O O O O O Hf O O Hf Hf O Hf O O O O Hf Hf O O Hf Hf C Ga C O O O O Ga Ga O O Ga Ga O O Ga O O O O O", "tags": "000100110111100000111011001101010000010101100100101111111100111110000000112212212121222121111221222222112111122221221122112121122211211112121112111111111111111111111", "positions_angstrom": [[3.497, 2.172, 6.204], [4.709, 10.22, 8.531], [0.591, 2.062, 8.566], [7.508, 2.57, 9.389], [2.102, 1.363, 6.214], [1.678, 7.81, 5.107], [0.867, 2.043, 10.122], [3.486, 5.39, 9.765], [9.574, 1.588, 8.223], [8.676, 0.246, 10.256], [6.828, 4.0, 9.682], [9.27, 5.015, 11.297], [5.471, 3.796, 10.51], [1.025, 2.388, 5.549], [9.637, 4.157, 6.297], [4.038, 8.484, 5.759], [7.383, 0.137, 8.174], [5.687, 0.768, 6.364], [4.811, 7.473, 10.676], [4.083, 4.467, 10.946], [10.018, 6.046, 10.294], [10.448, 8.305, 8.84], [4.588, 1.003, 9.571], [7.809, 4.818, 10.672], [1.365, 6.654, 7.487], [8.922, 6.267, 7.918], [8.276, 8.053, 10.103], [2.315, 7.777, 9.764], [2.509, 8.99, 5.865], [6.544, 5.345, 15.026], [2.26, 10.498, 5.339], [3.154, 0.989, 10.352], [4.19, 7.248, 8.135], [8.236, 1.189, 9.042], [9.948, 6.637, 5.572], [6.011, 10.142, 7.506], [7.526, 5.428, 5.878], [3.715, 6.98, 9.614], [5.747, 3.474, 6.279], [3.529, 9.151, 15.31], [4.978, 2.168, 6.819], [9.055, 5.875, 12.725], [9.948, 3.584, 11.6], [4.911, 2.234, 8.462], [9.001, 5.64, 6.426], [6.53, 6.92, 12.542], [5.216, 6.1, 6.239], [1.629, 1.094, 7.763], [10.302, 2.373, 12.677], [0.963, 3.523, 7.926], [4.985, 6.866, 12.173], [9.367, 7.146, 9.245], [4.51, 8.973, 14.054], [2.152, 2.035, 11.097], [8.334, 9.392, 11.05], [10.422, 4.285, 16.259], [4.352, 5.373, 12.249], [5.625, 0.988, 10.839], [6.573, 4.87, 8.332], [2.074, 9.091, 7.417], [6.746, 7.159, 17.171], [7.033, 9.693, 11.97], [6.592, 1.507, 13.401], [1.377, 1.915, 12.53], [6.009, 0.417, 12.338], [6.244, 4.941, 6.725], [4.938, 7.596, 6.767], [1.471, 7.997, 8.412], [6.199, 8.6, 7.039], [1.042, 6.544, 5.888], [1.518, 5.007, 5.604], [0.704, 3.779, 6.324], [10.044, 6.39, 16.541], [4.665, 9.983, 20.266], [6.359, 6.496, 22.078], [9.859, 3.973, 21.888], [7.845, 1.075, 18.383], [8.109, 5.381, 22.37], [8.105, 9.26, 23.824], [8.001, 0.006, 20.223], [6.359, 3.972, 21.886], [8.005, 5.139, 20.297], [2.858, 6.495, 22.08], [1.534, 0.307, 20.049], [4.608, 5.382, 22.37], [1.107, 0.133, 22.356], [8.112, 6.821, 23.89], [9.702, 0.229, 18.307], [9.858, 1.252, 22.07], [4.71, 10.249, 13.078], [1.042, 5.208, 20.224], [9.568, 7.933, 17.684], [4.743, 4.964, 20.253], [4.606, 9.261, 23.828], [4.609, 6.82, 23.893], [3.285, 4.528, 17.743], [6.356, 9.224, 21.875], [4.607, 4.007, 23.839], [9.859, 6.498, 22.068], [4.606, 1.565, 23.885], [9.859, 9.227, 21.873], [6.359, 7.97, 23.461], [6.455, 3.749, 19.816], [0.872, 8.261, 19.985], [2.858, 9.222, 21.874], [5.695, 8.875, 16.797], [9.817, 4.199, 19.722], [0.682, 1.806, 16.329], [3.037, 7.167, 18.968], [1.107, 5.381, 22.369], [9.859, 7.969, 23.455], [1.109, 4.007, 23.841], [1.108, 1.564, 23.887], [5.904, 2.079, 18.719], [2.858, 7.97, 23.461], [2.858, 1.248, 22.069], [7.788, 7.885, 19.82], [2.746, 9.109, 19.725], [9.858, 2.714, 23.468], [6.358, 2.714, 23.467], [0.041, 10.042, 13.981], [2.776, 7.961, 16.827], [8.107, 4.007, 23.843], [5.275, 3.132, 16.042], [2.857, 3.971, 21.885], [8.338, 2.742, 19.447], [8.021, 1.932, 16.334], [4.607, 0.132, 22.354], [1.104, 6.82, 23.89], [6.358, 1.248, 22.072], [1.147, 0.803, 18.14], [2.936, 5.342, 19.527], [8.108, 1.565, 23.889], [5.438, 5.225, 16.573], [6.836, 9.822, 18.141], [8.8, 6.922, 14.677], [6.017, 8.562, 14.728], [1.107, 9.26, 23.827], [1.634, 3.531, 17.022], [8.108, 0.135, 22.355], [9.277, 5.451, 18.2], [5.558, 0.515, 16.198], [9.634, 8.9, 19.469], [2.858, 2.714, 23.464], [9.611, 6.272, 13.822], [6.43, 1.841, 15.19], [9.941, 10.216, 12.957], [0.257, 6.094, 14.207], [9.568, 9.194, 12.157], [6.529, 4.9, 18.221], [1.742, 9.487, 17.749], [9.637, 2.622, 15.742], [7.698, 6.457, 18.642], [0.721, 3.044, 18.683], [1.443, 6.474, 16.744], [6.443, 9.333, 19.983], [6.92, 6.93, 14.287], [4.171, 9.053, 17.968], [4.338, 6.844, 16.317], [4.697, 1.795, 17.288], [9.532, 0.91, 12.488], [2.982, 3.38, 11.285], [9.73, 2.989, 14.01], [4.04, 7.711, 13.182], [2.904, 1.838, 17.528]]}, "structure_after_r2SCAN": {"cell_angstrom": [10.5, 10.5, 29.0], "elements": "O O Si O Si O O O O O Si Si O O O O O O O Si O O Si O O O O O Si O O O O Si O Si O Si O O Si O O O Si O O O Si O Si Si Si Si Si O O O O O O O O O Si Si Si Si O Si O Si Hf O O O Hf Hf O O O O O O Hf Hf O O O O O O O O O O O O O O O Hf Hf O O Hf Hf O O Hf Hf O O O Hf O O Hf Hf Hf O Hf O O O O O Hf O O Hf Hf O Hf O O O O Hf Hf O O Hf Hf C Ga C O O O O Ga Ga O O Ga Ga O O Ga O O O O O", "tags": "000100110111100000111011001101010000010101100100101111111100111110000000112212212121222121111221222222112111122221221122112121122211211112121112111111111111111111111", "positions_angstrom": [[3.497, 2.172, 6.204], [4.709, 10.22, 8.531], [0.591, 2.062, 8.566], [7.511, 2.571, 9.388], [2.102, 1.363, 6.214], [1.678, 7.81, 5.107], [0.897, 2.045, 10.116], [3.501, 5.4, 9.766], [9.574, 1.588, 8.223], [8.688, 0.228, 10.235], [6.852, 4.01, 9.687], [9.322, 5.02, 11.288], [5.501, 3.824, 10.524], [1.025, 2.388, 5.549], [9.637, 4.157, 6.297], [4.038, 8.484, 5.759], [7.383, 0.137, 8.174], [5.687, 0.768, 6.364], [4.81, 7.481, 10.693], [4.103, 4.484, 10.948], [10.065, 6.034, 10.263], [10.448, 8.305, 8.84], [4.613, 1.001, 9.578], [7.862, 4.813, 10.658], [1.365, 6.654, 7.487], [8.922, 6.267, 7.918], [8.294, 8.028, 10.109], [2.318, 7.781, 9.762], [2.509, 8.99, 5.865], [6.818, 5.313, 14.968], [2.26, 10.498, 5.339], [3.182, 0.979, 10.358], [4.19, 7.248, 8.135], [8.236, 1.189, 9.042], [9.948, 6.637, 5.572], [6.011, 10.142, 7.506], [7.526, 5.428, 5.878], [3.723, 6.99, 9.621], [5.747, 3.474, 6.279], [3.827, 9.151, 15.414], [4.978, 2.168, 6.819], [9.148, 5.893, 12.7], [9.997, 3.592, 11.606], [4.911, 2.234, 8.462], [9.001, 5.64, 6.426], [6.591, 6.87, 12.501], [5.216, 6.1, 6.239], [1.629, 1.094, 7.763], [10.358, 2.38, 12.674], [0.963, 3.523, 7.926], [5.034, 6.867, 12.184], [9.382, 7.135, 9.242], [4.713, 8.98, 14.095], [2.183, 2.031, 11.089], [8.36, 9.376, 11.036], [10.699, 4.272, 16.235], [4.352, 5.392, 12.253], [5.658, 0.996, 10.843], [6.573, 4.87, 8.332], [2.074, 9.091, 7.417], [7.087, 7.142, 17.1], [7.058, 9.672, 11.943], [6.74, 1.503, 13.378], [1.429, 1.918, 12.529], [6.089, 0.431, 12.34], [6.244, 4.941, 6.725], [4.938, 7.596, 6.767], [1.471, 7.997, 8.412], [6.199, 8.6, 7.039], [1.042, 6.544, 5.888], [1.518, 5.007, 5.604], [0.704, 3.779, 6.324], [10.304, 6.386, 16.51], [4.996, 9.976, 20.266], [6.686, 6.452, 22.084], [10.186, 3.929, 21.894], [8.177, 1.069, 18.383], [8.436, 5.337, 22.376], [8.432, 9.216, 23.83], [8.326, -0.024, 20.22], [6.686, 3.928, 21.892], [8.326, 5.118, 20.298], [3.186, 6.451, 22.085], [1.888, 0.311, 20.045], [4.936, 5.338, 22.376], [1.434, 0.089, 22.362], [8.439, 6.777, 23.896], [10.039, 0.224, 18.308], [10.185, 1.208, 22.076], [4.817, 10.276, 13.127], [1.355, 5.18, 20.236], [9.906, 7.938, 17.657], [5.071, 4.944, 20.256], [4.933, 9.217, 23.833], [4.936, 6.776, 23.899], [3.562, 4.527, 17.75], [6.683, 9.18, 21.88], [4.934, 3.963, 23.845], [10.186, 6.454, 22.074], [4.934, 1.521, 23.89], [10.186, 9.183, 21.878], [6.687, 7.926, 23.466], [6.779, 3.746, 19.823], [1.18, 8.284, 19.964], [3.186, 9.178, 21.879], [6.02, 8.879, 16.783], [10.134, 4.19, 19.722], [0.986, 1.796, 16.312], [3.287, 7.115, 18.981], [1.435, 5.337, 22.374], [10.186, 7.925, 23.461], [1.436, 3.963, 23.846], [1.435, 1.52, 23.892], [6.226, 2.079, 18.723], [3.186, 7.926, 23.467], [3.185, 1.204, 22.074], [8.089, 7.861, 19.789], [3.083, 9.096, 19.729], [10.186, 2.67, 23.474], [6.685, 2.67, 23.472], [-0.003, 10.094, 13.992], [3.098, 7.879, 16.885], [8.434, 3.963, 23.848], [5.588, 3.126, 16.054], [3.184, 3.927, 21.891], [8.663, 2.73, 19.444], [8.305, 1.887, 16.347], [4.934, 0.088, 22.36], [1.431, 6.776, 23.896], [6.685, 1.204, 22.078], [1.49, 0.798, 18.146], [3.248, 5.289, 19.554], [8.435, 1.521, 23.894], [5.763, 5.208, 16.552], [7.162, 9.817, 18.127], [8.99, 6.955, 14.638], [6.249, 8.563, 14.679], [1.434, 9.216, 23.832], [1.931, 3.532, 16.989], [8.435, 0.091, 22.361], [9.587, 5.452, 18.19], [5.844, 0.508, 16.202], [9.944, 8.896, 19.442], [3.185, 2.67, 23.47], [9.763, 6.283, 13.781], [6.715, 1.827, 15.188], [9.946, 10.245, 12.936], [0.417, 6.066, 14.118], [9.594, 9.209, 12.145], [6.833, 4.903, 18.219], [2.166, 9.508, 17.759], [9.923, 2.596, 15.761], [7.998, 6.446, 18.609], [1.031, 3.047, 18.662], [1.703, 6.462, 16.67], [6.767, 9.317, 19.976], [7.107, 6.915, 14.219], [4.564, 8.905, 18.027], [4.632, 6.783, 16.269], [5.014, 1.801, 17.309], [9.588, 0.931, 12.419], [3.017, 3.376, 11.26], [9.807, 2.96, 14.028], [4.17, 7.737, 13.234], [3.215, 1.856, 17.496]]}, "run_times": ["melt and quench of 2 cells with the learned potential PET-MAD, 64 runs (165 atoms): 2,053 to 5,381 s each on 4 vCPUs (AMD EPYC, Intel Xeon).", "r²SCAN relaxation, 126 runs (165 atoms): 139 to 1,157 s each on 16 vCPUs (AMD EPYC, Intel Xeon).", "HSE06 single point, 4 runs (165 atoms): 400 to 751 s each on 16 vCPUs (AMD EPYC, Intel Xeon)."]}